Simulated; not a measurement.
{"formula": "WRhZn", "space_group": "P4/nmm", "property": "electric field gradients and quadrupole couplings", "method": {"name": "r²SCAN", "program": "dft", "known_error": "In our tests on 74 crystals, 83 quadrupole couplings of various elements lay typically 10% from the measured ones, and within 25% four times in five, though small ones can be far off."}, "notes": ["The gradients are for atoms at rest. Vzz is the tensor's principal value of largest size. A coupling is the size of eQVzz/h, for the isotope's tabulated quadrupole moment Q (Stone, IAEA, INDC(NDS)-0833, 2021).", "Spin–orbit coupling is left out, which can move the gradients at and beside W. In our tests it moved some heavy elements' by next to nothing, and Bi's in Bi₂Se₃ by over half.", "We haven't compared a gradient at W with measurement, so the known error doesn't cover it."], "caution": "Some of these results are doubtful; see the notes after them.", "values": {"sites": {"W": {"Vzz_1e21_V_per_m2": -3.76, "asymmetry": 0.0}, "Rh": {"Vzz_1e21_V_per_m2": 1.93, "asymmetry": 0.0}, "Zn": {"Vzz_1e21_V_per_m2": 1.23, "asymmetry": 0.0, "Vzz_axis": "along c", "isotope": "67Zn", "quadrupole_coupling_size_MHz": 3.64, "highest_NQR_line_MHz": 1.09}}}, "structure": {"origin_choice": 2, "cell": {"a": 2.788, "c": 11.059}, "sites": [["W", "2c", 0.25, 0.25, 0.0973], ["Rh", "2c", 0.25, 0.25, 0.738], ["Zn", "2c", 0.25, 0.25, 0.4174]], "relaxed_in": "r²SCAN", "starting_structure": "a calculated one from the Alexandria database"}, "ground_state": {"method": "r²SCAN", "program": "dft", "energy_above_hull_meV_per_atom": 99, "magnetic_order": "none"}, "notes_on_the_results": {"notes": ["At W and Rh, a coarser mesh of k-points may change the gradient by up to a quarter, or by 0.04 × 10²¹ V/m² where it is small."]}, "run_times": {"this_property": ["r²SCAN single point with electric field gradients (6 atoms, 4,410 k-points): 9 s on 16 vCPUs (AMD EPYC).", "r²SCAN single point with electric field gradients (6 atoms, 2,048 k-points): 18 s on 4 vCPUs (AMD EPYC).", "Together these used 3.6 vCPU-minutes."]}}